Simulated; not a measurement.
{"formula": "Ba4Sb2O9", "space_group": "P6_3/m", "property": "relaxed structure and formation energy", "method": {"name": "r²SCAN", "program": "dft", "known_error": "On oxides and halides in our tests, it missed measured formation enthalpies by 0.07 eV per atom and volumes by 1% on average. Its competing phases and elements may have used any of our builds. Put on one zero, their energies agreed within 0.13 meV per atom in nine of ten, but about one magnetic run in fifty ended in another state."}, "notes": ["A learned potential took the relaxation's first steps, and DFT finished it. No distortion of lower symmetry was looked for, except any that an order of spins or orbitals brings, so the crystal may be unstable against one.", "The values with spin–orbit coupling rest on a further run, with no atom moved. All the others leave it out.", "The hull is built from a list of measured and predicted phases of these elements, in the same method. Most of those were relaxed by a learned potential and then loosely by DFT, which in a few left the potential's cell as it was.", "A label such as Ba1 counts that element's sites, in the structure's order.", "The formation energy is relative to bcc Ba, rhombohedral Sb and O₂ molecules.", "The gap in r²SCAN is typically 20 to 30% too narrow, by our tests."], "structure": {"cell": {"a": 6.102, "c": 16.468}, "sites": [["Ba", "2a", 0, 0, 0.25], ["Ba", "2b", 0, 0, 0], ["Ba", "4f", "1/3", "2/3", 0.1258], ["Sb", "4f", "1/3", "2/3", 0.6613], ["O", "6h", 0.4785, 0.0497, 0.25], ["O", "12i", 0.1104, 0.3529, 0.6072]], "relaxed_in": "r²SCAN", "before_relaxation": {"source": "a guess, made by putting other elements into another crystal's structure, and relaxing or resizing it with learned potentials", "space_group": "P6_3/m", "cell": {"a": 6.105, "c": 16.459}, "sites": [["Ba", "2a", 0, 0, 0.25], ["Ba", "2b", 0, 0, 0], ["Ba", "4f", "1/3", "2/3", 0.1252], ["Sb", "4f", "1/3", "2/3", 0.6614], ["O", "6h", 0.4799, 0.0482, 0.25], ["O", "12i", 0.1123, 0.3524, 0.607]]}}, "values": {"formation_energy_eV_per_atom": -2.485, "energy_above_hull_meV_per_atom": 0, "cohesive_energy_eV_per_atom": 5.07, "band_gap_eV": 3.95, "gap_is_direct": false, "least_direct_gap_eV": 4.01, "density_g_per_cm3": 5.86, "volume_Å3_per_atom": 17.7, "magnetic_order": "none", "formation_energy_with_spin_orbit_eV_per_atom": -2.48, "band_gap_with_spin_orbit_eV": 3.95, "least_direct_gap_with_spin_orbit_eV": 4.01, "dimensions_of_bonding": 3, "is_polar": false, "nearest_neighbours_Å": {"Sb–O": 1.93, "Ba–O": 2.6}, "neighbours": {"Ba1": "12 O (3 at 2.78, 6 at 3.03 and 3 at 3.34 Å) [distorted BaO₁₂ anticuboctahedron]", "Ba2": "6 O at 2.60 Å [BaO₆ octahedron, angles 79 to 101°]", "Ba3": "6 O (3 at 2.67 and 3 at 2.89 Å) [3 more O at 3.47 Å]", "Sb": "6 O (3 at 1.93 and 3 at 2.11 Å) [SbO₆ octahedron, angles 77 to 100°]", "O1": "2 Sb at 2.11 Å (87° apart) and 4 Ba (1 at 2.78, 2 at 2.89 and 1 at 3.34 Å)", "O2": "1 Sb at 1.93 Å and 3 Ba (1 at 2.60, 1 at 2.67 and 1 at 3.03 Å)"}, "shortest_distances_of_other_pairs_Å": {"Sb–Sb": 2.92, "Ba–Sb": 3.57}, "lowest_mixture_of_other_formulas": [{"formula": "Ba5Sb2O10", "space_group": "Cmc2_1", "share_of_atoms": 0.85, "formation_energy_eV_per_atom": -2.533, "structure_is_by_analogy": true}, {"formula": "BaSb2O6", "space_group": "P-31m", "share_of_atoms": 0.15, "formation_energy_eV_per_atom": -2.075, "structure_is_from": "the Materials Project"}], "energy_above_that_mixture_meV_per_atom": -21}, "notes_on_the_results": {"notes": ["Through its 12 O, Ba1 shares faces with 8 Ba and 6 Sb, and corners with 6 Ba. Through its 6 O, Ba2 shares faces with 2 Ba, and corners with 6 Ba (Ba–O–Ba 102°) and 6 Sb. Through its 6 O, Ba3 shares faces with 4 Ba, edges with 3 Sb, and corners with 3 Ba (Ba–O–Ba 102°) and 3 Sb. Through its 6 O, Sb shares faces with 3 Ba and 1 Sb, edges with 3 Ba, and corners with 6 Ba.", "Another structure of this formula, one from the Materials Project in space group P6_3/mmc, lies 16 meV per atom above the crystal.", "The relaxed crystal is itself among the listed phases, one built by analogy with a form of Ba₄Ta₂O₉.", "No moments survive from a start with parallel spins.", "The band gap is indirect, from L to Γ. The least direct gap lies at Γ."]}, "run_times": {"relaxation_and_ground_state": ["The learned potential PET-MAD, first guess at the structure, which DFT may not use (30 atoms): 10 s on 4 vCPUs (AMD EPYC).", "r²SCAN single point, 2 runs (30 atoms): 13 s (108 k-points) and 14 s (32 k-points, spin-polarised) on 16 vCPUs (AMD EPYC).", "r²SCAN single point (30 atoms, 32 k-points): 21 s on 4 vCPUs (AMD EPYC).", "r²SCAN relaxation (30 atoms, 32 k-points, 5 steps): 13 s on 16 vCPUs (AMD EPYC).", "r²SCAN single point with band energies, 2 runs (30 atoms, 32 k-points): 19 s (bands at 51 k-points) and 20 s (bands at 17 k-points) on 16 vCPUs.", "r²SCAN+SOC single point with band energies (30 atoms, 32 k-points, bands at 8 k-points): 33 s on 16 vCPUs (AMD EPYC).", "Together these used 32 vCPU-minutes."]}}